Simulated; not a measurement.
{"formula": "BaCuScTe2Se", "space_group": "Cmcm", "property": "point defect", "of": {"defect": "N on Se's site"}, "method": {"name": "r²SCAN+rVV10 supercell at one k-point, searched from several starting structures in PBEsol, corrected for its size, and set against HSE06's band edges", "program": "VASP 6.6.1, with our DFT code for the band edges and the permittivity, and pydefect 0.10.1 for the correction", "known_error": "Twenty-four acceptors' levels were 0.26 eV from measured ones on average, and mostly too deep; formation energies were 0.5 eV off for Schottky and Frenkel pairs, nearly all in halides, and a like calculation of neutral oxygen vacancies was 0.8 eV off."}, "notes": ["Charges from +1 to −1 were calculated, in a supercell of 48 atoms whose images lie 9.6 Å apart. There, at one mean-value k-point, away from Γ, VASP relaxed eight defect structures with PBEsol, and then, with r²SCAN+rVV10, the best at each charge that the defect held. A relaxation stops, often at its first step in the second functional, once it is predicted to gain under 4 meV more in the first or 8 meV in the second, and that gain is counted. One that runs out of steps may have up to 50 meV left. The size correction (after Kumagai and Oba) uses a static permittivity of 15 to 25 by axis.", "N₂ is taken as no richer than at 1000 K and 1 bar, and all else is at 0 K.", "Only the nearest neighbours are listed, so longer bonds may be left out.", "The remaining notes are on the crystal's structure and ground state.", "r²SCAN+rVV10 puts Cu's and Ag's filled d levels too high, so such a compound's gap is typically 0.6 to 1.1 eV too narrow, and can close.", "With spin–orbit coupling a gap in r²SCAN+rVV10 is usually too narrow, so it needn't be nearer the real one than the gap without."], "values": {"host_band_gap_eV": 1.01, "stable_charges": [0, -1], "transition_levels": [{"charges": "0/-1", "above_valence_band_eV": 0.01, "below_conduction_band_eV": 1.0, "kind": "shallow acceptor"}], "formation_energy_with_fermi_level_at_valence_band_top_eV": {"0": 2.48, "-1": 2.5}, "formation_energy_with_fermi_level_in_mid_gap_eV": 1.99, "growth_for_these_energies": {"favours_the_defect": "most", "chemical_potentials_from_elements_at_0_K_eV": {"N": -1.03, "Se": -1.0}, "in_equilibrium_with": ["elemental Cu", "N₂ gas at 1000 K and 1 bar", "solid BaCuScSe₃ from OQMD", "solid BaCuScTe₃ from OQMD", "solid BaTe from the Materials Project", "solid BaSc₂Se₄ (structure by analogy)"]}}, "structure": {"cell": {"a": 4.225, "b": 14.522, "c": 10.556}, "sites": [["Ba", "4c", 0, 0.2656, 0.25], ["Cu", "4c", 0, 0.5277, 0.25], ["Sc", "4a", 0, 0, 0], ["Te", "8f", 0, 0.3652, 0.5535], ["Se", "4c", 0, 0.9393, 0.25]], "relaxed_in": "r²SCAN+rVV10", "starting_structure": "a calculated one from the Open Quantum Materials Database"}, "ground_state": {"method": "r²SCAN+rVV10", "program": "our DFT code", "energy_above_hull_meV_per_atom": 4, "magnetic_order": "none"}, "notes_on_the_results": {"notes": ["Aligned by the mean electrostatic potential, HSE06's valence-band top lies 0.36 eV below r²SCAN+rVV10's, and its conduction-band bottom 0.14 eV above r²SCAN+rVV10's, whose gap is 0.51 eV with the supercell's settings. These values leave out spin–orbit coupling, which narrows the ground state's gap by 0.14 eV. Unless it is said below, a deep level stays put while those edges move, so its depth changes by that edge's shift.", "The level (0/−1) is shallow: no deeper state of its hole was found by a search that began in PBEsol, and a hydrogen-like model with a calculated band mass of 0.4 free-electron masses binds it by roughly 0.015 eV.", "At a charge of −1, it has 2 Sc at 2.06 Å, 2 Cu at 2.11 Å and 2 Ba at 3.36 to 3.41 Å, where Se had 2 Cu at 2.47 Å, 2 Sc at 2.78 Å and 2 Ba at 3.29 Å.", "These energies put the crystal 4 meV per atom above its competing phases of other formulas, which is within the functional's error, so it is taken as level with them, which narrows the chemical potentials' range or fixes them."]}, "run_times": {"this_property": ["Our DFT code, r²SCAN single point, 2 runs (12 atoms): 16 s (48 k-points) and 30 s (144 k-points) on 4 vCPUs (AMD EPYC).", "Our DFT code, r²SCAN single point with band energies (12 atoms, 96 k-points, bands at 99 k-points): 16 s on 16 vCPUs (AMD EPYC).", "Our DFT code, r²SCAN single point with band energies (12 atoms, 96 k-points, bands at 8 k-points): 22 s on 4 vCPUs (AMD EPYC).", "Our DFT code, HSE06 single point with band energies (12 atoms, 81 k-points, bands at 1 k-point): 3.4 min on 16 vCPUs (AMD EPYC).", "Our DFT code, HSE06 single point (12 atoms, 81 k-points): 3.7 min on 16 vCPUs (AMD EPYC).", "Our DFT code, r²SCAN single point with band energies (12 atoms, 81 k-points, bands at 4 k-points): 14 s on 4 vCPUs (Intel Xeon).", "Our DFT code, r²SCAN DFPT Γ-point phonons, permittivity and Born charges with their ground state (12 atoms, 96 k-points, 324-point k-mesh for the density and further k-points of its own for the field's response): 3.1 min on 16 vCPUs (AMD EPYC).", "pydefect, finite-size charge corrections, 7 runs: 2 to 4 s each on 4 vCPUs (AMD EPYC), summing to 18 s.", "Its runs, timed or not, include those on the perfect crystal, and any on an element, but not those behind its hull of competing phases."]}}